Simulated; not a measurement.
{"property": "binding of a point defect to a dislocation", "host": "CdTe", "host_structure": "zinc-blende", "dislocation": "Frank partial of interstitial type", "burgers_vector": "1/3⟨111⟩, 3.79 Å long", "line": "⟨110⟩", "fault_plane": "{111}", "core": "Cd core", "form": "a bonding that the learned potential proposed", "defect": "Se in place of Te", "series": ["Substitutes for Te, and its vacancy, at the Frank partial of interstitial type (Cd core) in CdTe, by defect", "Se in place of Te at the dislocations of CdTe, by dislocation"], "definition": "The defect's energy in the perfect crystal less that at its best place found at the core, each over the same cell without it, so that a positive value means attraction. The defect is defined by the atoms added and removed, and may take any shape. The main value has the Fermi level 65% of the way up each method's own gap, which is about as near to the middle as the clean cores stay neutral in HSE06, and on each side the charge that HSE06 makes stable there, among those found. The cores' own bands keep their filling.", "cell": "A periodic cell of 624 atoms, 18.5 Å long along the line, has two straight dislocations of opposite sign, joined by a ribbon of extrinsic stacking fault. Each lies 24 Å from the nearest other, and the cell was strained to cancel its mean stress, except along the line. The two cores are chemically unlike, and can carry opposite charges, which shifts each one's electrostatic potential. One dislocation takes the defect.", "method": "Plane-wave PAW DFT in our DFT code, at 0 K, with no vibrations or spin–orbit coupling. Every run has a cutoff of 330 eV (the middle of its fade, and below the program's default for many elements), with our DFT code's larger frozen core for Cd and Te, and Gaussian smearing of 0.01 eV. r²SCAN relaxed the structures, at its own lattice. The values in HSE06 and a dielectric-dependent r²SCAN hybrid (13.3% exact exchange, which is 1/ε∞ in r²SCAN) are single points on those. Each supercell's energy follows our DFT code's search for lower electronic states, magnetic ones included. The reference is a perfect supercell of 576 atoms with the same length along the line. Forces are under 0.02 eV/Å, at the k-point (¼, ¼, ¼). Charged cells have Kumagai and Oba's correction, with r²SCAN's static permittivity (a mean of 10.7), and the two cells are aligned by the potential at the atoms farthest from the cores. A charge counts only where our own test finds its carriers bound to the defect, and not spread through the cell or along a core. A carrier that only a hybrid's own relaxation would trap is missed.", "search": "At the core the learned potential PET-MAD made 62 relaxations, from unlike sites and from random leaps. At each charge of the main search another learned potential relaxed 42 starts. DFT relaxed 24 structures: the lowest of those and some sites picked for their strain or bonding, and at other charges its own lowest and some with a bond opened. The perfect crystal was searched likewise, with 3 in DFT.", "known_errors": "This kind of calculation missed its small check against measurements. In Si, r²SCAN binds neutral O 44% and neutral B 90% more strongly than measured, and neutral Au 53% more weakly, though measurements average over sites. A weaker check of sites, mostly against images of nitride alloys, passed with 9 of 10: in eight cases in GaN, AlN and diamond (four from one experiment) r²SCAN puts the solute on the observed side of the core, as its size alone would, and in GaN it picks the dislocation that gathers more Al, but not the one that gathers more Mg. Binding energies in other hosts, and the charge levels, are unchecked. In 15 repeats, a cell with 1.8 times the atoms changed r²SCAN's binding by 0.025 eV (3%) on average, and by up to 0.08 eV (20%) for a charged dopant in GaAs. In 5, a longer line changed it by 0.016 eV (1%) on average. In 29 random cases, two searches from different seeds, one twice as wide and neither with exchanges of atoms, gave main values within 0.05 eV in 25. For a vacancy and an interstitial in SiC they differed by 0.6 and 0.7 eV (19 and 66%). In 6 cases the energy at some charge differed by over 0.1 eV, so the other charges and the levels are less sure. On 67 bindings in 14 semiconductors, r²SCAN in VASP differed by 0.024 eV (2%) on average, and at most by 0.18 eV (43%), for Cu in InP. That leaves out five in which VASP ended in another spin state, and those in which it gave no value. In 58 tests of r²SCAN, PBEsol and RPBE on small cells, these settings gave forces within 0.5% of those at 600 eV with the default cores.", "charge": {"at_the_core": 0, "in_the_perfect_crystal": 0}, "binding_energy_eV": {"r²SCAN": 0.22, "HSE06": 0.21, "dielectric-dependent r²SCAN hybrid": 0.23}, "agreement": "All find attraction. They span 0.02 eV, or 9% of their mean size.", "by_charge": {"+2": {"r²SCAN at the core": "4 Cd at 2.65–2.68 Å, 0.0 μB, but not stable while the clean core is neutral, so the core itself may hold these carriers", "r²SCAN in the perfect crystal": "leaves holes in a band"}, "+1": {"r²SCAN at the core": "4 Cd at 2.62–2.69 Å, 1.0 μB, but not stable while the clean core is neutral, so the core itself may hold these carriers", "r²SCAN in the perfect crystal": "not calculated"}, "0": {"r²SCAN at the core": "4 Cd at 2.63–2.71 Å, 0.0 μB", "r²SCAN in the perfect crystal": "4 Cd at 2.69 Å, 0.0 μB", "binding_eV": {"r²SCAN": 0.22, "HSE06": 0.21}}, "−2": {"r²SCAN at the core": "changes the other dislocation's bonds, probably by passing carriers to it", "r²SCAN in the perfect crystal": "leaves electrons in a band"}}, "charge_levels": {"about": "Transitions between the charges that count, in eV above the perfect crystal's valence edge, so with no shallow, hydrogen-like ones. HSE06 has only the charges that r²SCAN makes stable, or nearly so, in or near its gap, at the core or in the crystal. The core's are given only within the window in which the clean core stays neutral, as judged by the clean array's bands and by opening or forming a bond to trap two carriers, with like trials of one.", "r²SCAN": {"crystal's_gap": 1.17, "in_the_perfect_crystal": "none found", "window": [0.67, 1.15], "at_the_core": "none found", "binding_eV_with_the_Fermi_level_at_the_window's_ends": [0.22, 0.22]}, "HSE06": {"crystal's_gap": 1.52, "in_the_perfect_crystal": "none found", "window": [0.93, 1.49], "at_the_core": "none found", "binding_eV_with_the_Fermi_level_at_the_window's_ends": [0.22, 0.21]}}, "by_place": {"about": "r²SCAN's binding at each unlike place that it relaxed, with the charge 0 there and in the perfect crystal.", "columns": ["x from the core's middle (Å)", "y", "the clean site's volume (% over the crystal's)", "nearest atoms", "binding (eV)"], "rows": [[3.8, 0.6, -9.7, "4 Cd at 2.63–2.71 Å", 0.22], [3.8, 0.6, -9.3, "4 Cd at 2.63–2.71 Å", 0.22], [12.8, -10.8, 0.1, "4 Cd at 2.69–2.70 Å", 0.0, "between the dislocations"], [-2.1, -1.8, 2.9, "4 Cd at 2.68–2.82 Å", -0.13], [-3.2, 2.5, 6.2, "4 Cd at 2.73–2.83 Å", -0.21], [3.9, 0.6, -9.3, "4 Cd at 2.62–2.69 Å", -0.28]]}, "structures_in_r²SCAN": {"about": "Of the main states. Atoms are given in Å from the guest, with z along the line, and at the core y normal to {111}. The crystal's nearest neighbours are 2.84 Å apart. A Löwdin charge depends on its basis, and suits only a comparison of the two places.", "clean_core": {"period_ang": 4.64, "in_9.27_ang_of_line": {"rings_of_3_4_5_or_7_atoms": {"5": 2, "7": 4}, "atoms_without_their_four_usual_neighbours": {"Cd bonded to 1 Cd and 2 Te": 4}}, "shortest_and_longest_bonds_ang": {"Cd–Te": [2.79, 2.97], "Cd–Cd": [2.66, 2.66]}, "least_and_greatest_bond_angle_deg": [76, 154]}, "at_the_core": {"ang_from_the_core's_middle": 3.8, "side": "the extra half-plane's (compressed)", "clean_site's_Voronoi_volume_percent_over_the_crystal's": -9.7, "clean_site's_neighbours": {"Cd": 4}, "electron's_potential_energy_at_the_clean_site_over_the_far_atoms'_eV": 0.36, "nearest_atoms": "4 Cd at 2.63–2.71 Å", "ang_off_its_site": 0.18, "host_atoms_that_moved_over_0.3_bonds": 0, "Lowdin_charge_e": -1.13, "moment_added_to_the_cell_muB": 0.0, "atoms": ["Se 0.00 0.00 0.00", "Cd 1.14 0.85 -2.21", "Cd 0.04 -2.64 -0.15", "Cd 1.15 0.81 2.24", "Cd -2.58 0.50 -0.66", "Cd -3.49 -1.40 1.66", "Te -1.46 -3.40 2.12", "Cd -2.72 0.58 3.30", "Te -3.03 3.16 0.10", "Te 0.92 3.63 2.30", "Cd -3.41 -1.33 -2.46", "Te -1.40 -3.41 -2.44", "Te 0.90 3.65 -2.32", "Te 3.83 -0.01 2.25", "Cd -0.48 4.42 0.00", "Te 3.80 -0.01 -2.36", "Te 2.62 -3.72 -0.05", "Te -0.17 0.01 -4.58", "Te -0.18 0.01 4.58"]}, "in_the_perfect_crystal": {"nearest_atoms": "4 Cd at 2.69 Å", "ang_off_its_site": 0.0, "host_atoms_that_moved_over_0.3_bonds": 0, "Lowdin_charge_e": -1.08, "moment_added_to_the_cell_muB": 0.0, "relaxation_volume_from_the_cell's_pressure_ang3": -14.0, "atoms": ["Se 0.00 0.00 0.00", "Cd 0.00 -2.69 0.00", "Cd 2.54 0.90 0.00", "Cd -1.27 0.89 2.20", "Cd -1.27 0.89 -2.20", "Te -1.32 3.74 2.30", "Te -1.32 3.74 -2.30", "Te 2.65 3.74 0.00", "Te -3.97 0.00 2.30", "Te -3.97 0.00 -2.30", "Te 3.97 0.00 2.29", "Te 3.97 0.00 -2.29", "Te 1.32 -3.75 2.29", "Te -2.65 -3.75 0.00", "Te 1.32 -3.75 -2.29", "Te 0.00 0.00 4.60", "Te 0.00 0.00 -4.60"]}}, "run_times": ["r²SCAN relaxation of the host alone in the dipole's cell, with a search for lower electronic states, in our DFT code (624 atoms): 90 s on one H100.", "a search of a defect's sites and shapes, with the learned potential PET-MAD, 2 runs (576 to 624 atoms): 108 to 221 s each on 16 vCPUs (AMD EPYC 9755, Intel Xeon).", "r²SCAN relaxation of the defect in the dipole's cell, with a search for lower electronic states, in our DFT code, 24 runs (624 atoms): 96 to 656 s each on one H100.", "relaxations with a learned potential, and not DFT, 7 runs (576 to 624 atoms): 4 to 13 s each on one shared H100.", "r²SCAN relaxation of the host after the guest has left, in the dipole's cell, with a search for lower electronic states, in our DFT code, 5 runs (624 atoms): 105 to 192 s each on one H100.", "HSE06 single point of the defect in the dipole's cell, with a search for lower electronic states, in our DFT code, 2 runs (624 atoms): 221 to 248 s each on one H100.", "HSE06 single point of the host alone in the dipole's cell, with a search for lower electronic states, in our DFT code (624 atoms): 216 s on one H100.", "r²SCAN relaxation of carriers that the clean core traps, in the dipole's cell, with a search for lower electronic states, in our DFT code, 7 runs (624 atoms): 167 to 563 s each on one H100.", "HSE06 single point of carriers that the clean core traps, in the dipole's cell, with a search for lower electronic states, in our DFT code, 2 runs (624 atoms): 215 to 216 s each on one H100.", "dielectric-dependent r²SCAN hybrid single point of the defect in the dipole's cell, with a search for lower electronic states, in our DFT code (624 atoms): 355 s on one H100.", "dielectric-dependent r²SCAN hybrid single point of the host alone in the dipole's cell, with a search for lower electronic states, in our DFT code (624 atoms): 301 s on one H100.", "r²SCAN relaxation of the host alone in the perfect supercell, with a search for lower electronic states, in our DFT code (576 atoms): 61 s on one H100.", "r²SCAN relaxation of the defect in the perfect supercell, with a search for lower electronic states, in our DFT code, 3 runs (576 atoms): 75 to 100 s each on one H100.", "HSE06 single point of the defect in the perfect supercell, with a search for lower electronic states, in our DFT code (576 atoms): 206 s on one H100.", "HSE06 single point of the host alone in the perfect supercell, with a search for lower electronic states, in our DFT code (576 atoms): 135 s on one H200.", "dielectric-dependent r²SCAN hybrid single point of the defect in the perfect supercell, with a search for lower electronic states, in our DFT code (576 atoms): 258 s on one H100.", "dielectric-dependent r²SCAN hybrid single point of the host alone in the perfect supercell, with a search for lower electronic states, in our DFT code (576 atoms): 201 s on one H200."]}